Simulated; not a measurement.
{"film": "amorphous Ga–Zn oxide (Ga:Zn = 2:1)", "defect": "a proton", "series": "Protons in whole cells of amorphous In–Ga–Zn oxides, from film to film", "method": "Plane-wave PAW DFT in our DFT code, at the one k-point (¼, ¼, ¼) and at the film's own fixed lattice. r²SCAN found the structures, with the middle of a smooth cutoff at 330 eV in the searches and then at 540 eV. HSE06, DD-PBE0 and HISS are single points at those structures, at 510 eV. DD-PBE0 has 1/ε∞ = 0.313 of exact exchange, by the film's calculated ε∞, and HISS is a double range-separated hybrid. An even number of electrons was relaxed without spin, and then tested for a lower magnetic state in r²SCAN, but not in the hybrids. \"HSE06, relaxed\" has each structure converged again in HSE06. The search alone was at the k-point (½, ½, ½). A site is named by the metals about its O in the perfect film. The proton was relaxed from three starts on every O, and from more on the lower ones, with no anneal of the film. The hydride was relaxed in holes throughout the cell, and again about the lowest. A minimum or a hop wasn't kept if its atoms that move over 0.5 Å are 20 or more, and form a chain across the cell, and so join their own images. A glass can relax for good when it's disturbed. So at low or limiting minima the defect was undone and the film relaxed, and any gain of over 0.05 eV was added back there, and at each minimum that is nearer to that film than to the first. That test can miss a gain, so a low site may still owe some of its depth to one. It can also find a gain that a form hadn't taken, which puts that form too high. At −1, H was also searched throughout the cell as a hydroxyl beside two electrons that metals trap, mostly by drawing two metals together as the O between them made way. That search was at (¼, ¼, ¼), and passed over any form whose undoing left the glass itself lower. Each such form has its own correction for images. It had no hops, so how fast it arises is unknown. Hops between those minima were then tried in rounds, the likeliest to carry the flow first, by nudged elastic bands or from guessed saddles, and each saddle was converged and relaxed down both sides. It gets the lesser of their gains, and lies no lower than either. A converged elastic band also joins its own ends, at its top, and a low one that failed to was run longer, with twice the images. A band can step over a narrow saddle or a gain, or pass through a minimum or a hop that spans the cell, and so may join its ends too low. The search paired only minima whose O lie within 3.5 Å in the perfect film, and tried at most two hops between two O. But the film can shift two O together, so a last stage also allowed pairs whose O lie further apart, and any hop that was guessed to be low. It tried those that were likely to lower the way across, in up to six rounds. The long-range barrier is the top of the lowest way that was found from a site to its own periodic image, over the cell's lowest site, without the zero-point energy. The diffusivity D is that of one defect in equilibrium on the whole periodic network, as the mean of three axes. The search aims at the lowest way in any direction, so D is often that of one channel, which repeats from cell to cell. Rates are from harmonic transition-state theory with quantum modes and no thermal expansion, times Skodje and Truhlar's tunnelling factor for a parabolic barrier. A prefactor is one saddle's rate divided by exp(−barrier/kT), so it includes the zero-point energy, which the barrier leaves out. Every method's rate has r²SCAN's prefactor, in which any other mode within 15 cm⁻¹ of zero counts as 15. The modes are the whole cell's, at the search's settings. A site's share of the time includes its vibrations' free energy, and a rate from the lowest site counts only for that site's share. Only the sites and saddles that matter most were converged at 540 eV, and have their own hybrids and modes. The rest keep the search's energies, moved as those moved on average, though a hybrid can reorder them by a few tenths of an eV. A linear fit of ours, of the hybrids' energies to interatomic distances, then picked any further minima of charge +1 that a hybrid might put under the lowest, and up to three of those were converged too. One was passed over if it lay in another relaxed film, or if its own or a neighbour's undoing showed a gain in r²SCAN, or by that fit one of over half its depth in a hybrid. No value is the fit's. It also picked saddles to converge, where their assumed heights made a hybrid's way across seem too low or too high. A step's free energy is never taken as lower than that of either end. Where unconverged minima more than halved D in that way, the weightiest were converged too. A missed hop would make D too low, and a missed deeper site too high. A real film also has rarer and deeper sites than one cell, and other defects that trap, so fewer defects should move more slowly there. A formation energy has the Fermi level at the same method's conduction edge, with the atoms at rest, counts O from ½O₂ and H from ½H₂, and has Kumagai and Oba's correction for a charge's images, as the mean over the cell's converged structures at that charge. The level is the Fermi level at which the lowest forms that were found at the two charges tie, wherever they lie in the cell. It's counted from that edge, so one in the gap is negative. D at the edge is for the Fermi level at the conduction edge, if the proton freely becomes the cell's lowest hydride or, where that was searched, its lowest hydroxyl beside two trapped electrons, which are assumed not to move. It counts H's own three modes in each. A hydride can in fact hop, which may raise it by several decades where the (+1/−1) level is in the gap, while a lower form at −1 would lower it. In, Ga and Zn count as bonded to O within 2.65, 2.35 and 2.5 Å, and to H within 2.45, 2.2 and 2.25. A bond to O is broken or made if it passes that by 0.15 Å on both sides.", "film's_making": "The film is modelled by 8 cubic, periodic and stoichiometric cells of 168 atoms, with no surface and no hydrogen of their own. A learned potential cooled each from a melt, at 10 K/ps from 1,900 to 700 K, at no pressure. r²SCAN relaxed the cells to zero pressure, though a cube keeps a shear stress of about 1 GPa, and aged them: it put a vacancy (neutral, and +2) or a proton at each O, or a hydride beside each metal atom, relaxed, undid that and relaxed again, and kept any form that was over 0.04 eV lower with no O–O or metal–metal bond. A wider search can still find lower ones. A sputtered or ALD film isn't made so, and its structure may differ.", "known_errors": "In six cells of different compositions, r²SCAN's search went on with more starts at every O and about 70% more hops, but within its limits on which minima it pairs. That moved the barrier by at most 0.04 eV (3%), and D at 300 °C by at most 0.4 of a decade. An anneal by a learned potential, of 32 ps at up to 900 K, then led to a deeper site in two, by 0.12 and 0.18 eV (9 and 15% of the barrier, and about a decade in D), or in all six, by up to 0.5, if changes that span the cell count. In 14 cells the lowest site and the two weightiest saddles were converged again in a cell eight times as large, in r²SCAN at the lower cutoff and with no new search. The heights of 27 saddles moved by 0.12 eV (root mean square; 9% of the mean barrier), and by up to 0.3, while 1 didn't converge. None of those cells was of lowered density. Some of a site's depth in a hybrid may be a gain of the film's that r²SCAN lacks. The remaining tests were of single hops in such films. At the full cutoff and with opposite finite differences, 12 hops' r²SCAN prefactors moved by 0.08 of a decade (root mean square; 20%), but the harmonic approximation itself wasn't tested. At the same structures, 31 r²SCAN barriers differed in VASP by 0.05 eV (root mean square; 6%). Against the RPA at the same structures, 36 barriers of defects with H were on average 12% lower in r²SCAN, and 7 to 8% in HSE06 and DD-PBE0, while HISS's scattered by 12%. For 24 of bare vacancies, the root mean square difference was 5% in HSE06 and DD-PBE0, 10% in r²SCAN and 14% in HISS.", "lab_check": "For H⁺ in crystalline In₂O₃, HSE06's diffusivity at 450 °C was 6 times the measured one, within our bar of 30 times, but its activation energy was 44% (0.21 eV) too high, which misses our bar of 25%. In amorphous InGaZnO₄, HSE06's diffusivity (a geometric mean of eight cells) was off from four measured ones by a factor of 12 (from the logarithms' root mean square), within the bar of 30, being about 12 times too low at 100 °C and 19 times too high at 400. Its activation energy was 54% (0.44 eV) over the slope through those four, which misses the bar of 25%, and the other methods' were 46 to 68% over. The search was widened after the first comparison, in which HSE06 had a factor of 14 and 61%. The four are from one study, by way of a later paper's figure, of films rich in H whose ratio we took to be 1:1:1, and don't lie on one line: deuterium's slope up to 200 °C is 0.89 eV, and H's from 300 °C is 1.29. In crystalline ZnO, where we set no bar as measured slopes disagree, HSE06's diffusivity at 300 °C was about 85 times two measured ones, which traps may lower. Models of films' anneals and transistors' drift that were built on like calculations have missed their tests against measurements.", "cell": {"name": "cell 7", "atoms": "Ga48 Zn24 O96", "side_Å": 12.9, "film's_density_g/cm³": 5.08, "defects_per_cm³": "5e+20"}, "search": "433 relaxations and 410 tried hops (13 of them in the last stage) gave 389 minima and 307 saddles that were kept. Of those, 8 sites and 14 tops were converged at 540 eV and kept, which in r²SCAN at 300 °C have 97% of the defect's time and 91% of the resistance. The main ones are given.", "lowest_sites": [{"site": "O 95 (Ga2Zn)", "hydrogen": [{"nearest_O_Å": 0.973, "next_O_Å": 2.16, "between_those_O_Å": 3.09, "nearest_O's_metals": "Ga at 1.84 Å (4 O), Zn at 2.00 Å (4 O)", "Bader_charge_e": 0.63}], "film's_change": {"furthest_move": "Ga by 2.34 Å", "move_over_0.5_Å": "2 Ga and 3 Zn", "bonds_broken": "3 Ga–O and 2 Zn–O", "bonds_made": "2 Ga–O and 3 Zn–O"}, "over_the_lowest_eV": {"r²SCAN": 0.0, "HSE06": 0.0, "DD-PBE0": 0.0, "HISS": 0.0, "HSE06, relaxed": 0.0}, "share_of_the_defect's_time_in_r²SCAN": {"100 °C": "92%", "400 °C": "64%"}, "notes": ["This site came from another search of the cell, and was added once this one had ended. No hop from it or form at −1 about it was tried here, so the long-range barrier and D hold only once it's in equilibrium with the other sites. The lowest way out of it that a search at a single site found was 1.92 eV high in r²SCAN."]}, {"site": "O 124 (GaZn2)", "hydrogen": [{"nearest_O_Å": 1.001, "next_O_Å": 1.6, "between_those_O_Å": 2.6, "nearest_O's_metals": "Ga at 1.90 Å (4 O), Zn at 2.11 Å (5 O), Zn at 2.14 Å (5 O)", "Bader_charge_e": 0.61}], "film's_change": {"furthest_move": "O by 0.54 Å", "move_over_0.5_Å": "1 O and 1 Zn", "bonds_broken": "1 Zn–O", "bonds_made": "1 Zn–O"}, "over_the_lowest_eV": {"r²SCAN": 0.11, "HSE06": 0.1, "DD-PBE0": 0.1, "HISS": 0.14, "HSE06, relaxed": 0.09}, "share_of_the_defect's_time_in_r²SCAN": {"100 °C": "2%", "400 °C": "6%"}}], "lowest_way_across_in_r²SCAN": {"steps": 16, "sites": "O 166 (Ga2Zn), O 161 (Ga2Zn), O 146 (GaZn2), O 104 (Ga2Zn), O 125 (Zn4), O 92 (GaZn3), O 139 (Ga2Zn), O 121 (Ga2), O 84 (GaZn2), O 166 (Ga2Zn)"}, "limiting_steps": [{"step": "the film rearranges about the defect", "top": "a saddle", "sites": ["Ga2"], "H_moves_Å": 0.31, "film's_change": {"furthest_move": "Zn by 0.72 Å", "move_over_0.5_Å": "1 Zn and 1 O", "bonds_broken": "1 Zn–O", "bonds_made": "1 Zn–O"}, "hydrogen": [{"nearest_O_Å": 0.978, "next_O_Å": 2.37, "between_those_O_Å": 3.21, "nearest_O's_metals": "Ga at 1.89 Å (4 O), Ga at 1.92 Å (4 O)", "Bader_charge_e": 0.61}], "atoms_within_3.5_Å_of_the_moving_H_xyz": "H 0.00 0.00 0.00; O -0.20 0.94 -0.17; Ga 1.34 1.57 -1.07; O -0.92 -2.00 0.88; Ga -0.90 1.69 1.45; Ga -2.27 -0.93 0.27; O 1.56 -1.62 -1.47; O 2.53 0.91 0.16; O -2.34 0.59 1.48; O -2.32 -0.62 -1.53; O 0.54 1.38 2.61; O 1.54 0.89 -2.71; Zn 3.15 -0.77 -0.50; O 1.42 -2.14 2.19; Ga 2.36 1.57 1.90; Ga -0.56 -2.11 2.67", "imaginary_wavenumber_cm⁻¹": 72, "over_the_lowest_site_eV": {"r²SCAN": 1.04, "HSE06": 1.04, "DD-PBE0": 1.03, "HISS": 1.04, "HSE06, relaxed": 1.04}, "prefactor_from_r²SCAN's_lowest_site_THz": {"100 °C": 1.7, "200 °C": 1.9, "300 °C": 2.0, "400 °C": 2.1}, "share_of_the_network's_resistance_in_r²SCAN": {"100 °C": "63%", "400 °C": "36%"}}, {"step": "the proton moves to another O, with its O–H bond whole at the top", "top": "a saddle", "sites": ["Ga2", "GaZn2"], "H_moves_Å": 1.29, "film's_change": {"furthest_move": "O by 0.87 Å", "move_over_0.5_Å": "1 O", "bonds_broken": "2 Ga–O and 1 Zn–O", "bonds_made": "1 Ga–O and 1 Zn–O"}, "hydrogen": [{"nearest_O_Å": 1.009, "next_O_Å": 1.81, "between_those_O_Å": 2.82, "nearest_O's_metals": "Ga at 1.86 Å (4 O), Ga at 1.90 Å (4 O)", "Bader_charge_e": 0.66}], "atoms_within_3.5_Å_of_the_moving_H_xyz": "H 0.00 0.00 0.00; O 0.80 -0.03 0.61; O -1.44 0.05 -1.10; Ga 0.51 0.24 2.46; Ga 2.55 0.11 -0.03; O -0.77 -2.65 -0.28; Ga -1.98 -1.65 -1.32; Zn -0.74 0.74 -2.71; O -0.70 -1.10 2.62; O 0.01 3.08 -0.47; Ga -0.67 -2.64 1.55; O 2.81 -0.58 -1.65; O 0.24 2.06 2.63; O 2.72 1.97 -0.01", "imaginary_wavenumber_cm⁻¹": 100, "over_the_lowest_site_eV": {"r²SCAN": 1.07, "HSE06": 1.04, "DD-PBE0": 1.07, "HISS": 1.16, "HSE06, relaxed": 1.05}, "prefactor_from_r²SCAN's_lowest_site_THz": {"100 °C": 13.0, "200 °C": 11.0, "300 °C": 9.4, "400 °C": 8.6}, "share_of_the_network's_resistance_in_r²SCAN": {"100 °C": "20%", "400 °C": "13%"}}, {"step": "the film rearranges about the defect", "top": "a saddle", "sites": ["Ga2"], "H_moves_Å": 0.1, "film's_change": {"furthest_move": "Zn by 1.18 Å", "move_over_0.5_Å": "1 Zn and 1 O", "bonds_broken": "1 Zn–O", "bonds_made": "1 Zn–O"}, "hydrogen": [{"nearest_O_Å": 0.998, "next_O_Å": 1.7, "between_those_O_Å": 2.68, "nearest_O's_metals": "Ga at 1.86 Å (4 O), Ga at 1.89 Å (4 O)", "Bader_charge_e": 0.65}], "atoms_within_3.5_Å_of_the_moving_H_xyz": "H 0.00 0.00 0.00; O 0.62 0.62 0.47; O -1.01 -1.28 -0.47; Ga -1.08 -1.82 1.30; Ga 0.20 0.97 2.28; Ga 2.34 0.87 -0.20; O -1.11 -0.28 2.43; Zn -0.31 -1.99 -2.14; Ga -2.60 -0.70 -1.46; O -2.54 1.07 -1.55; O 2.77 0.21 -1.80; O 0.29 0.65 -3.36", "imaginary_wavenumber_cm⁻¹": 45, "over_the_lowest_site_eV": {"r²SCAN": 0.98, "HSE06": 0.92, "DD-PBE0": 0.9, "HISS": 0.9, "HSE06, relaxed": 0.92}, "prefactor_from_r²SCAN's_lowest_site_THz": {"100 °C": 1.6, "200 °C": 1.7, "300 °C": 1.7, "400 °C": 1.7}, "share_of_the_network's_resistance_in_r²SCAN": {"100 °C": "9%", "400 °C": "15%"}}, {"step": "the proton moves to another O", "top": "a saddle", "sites": ["GaZn2", "Ga2Zn"], "H_moves_Å": 2.11, "film's_change": {"furthest_move": "O by 0.64 Å", "move_over_0.5_Å": "2 O", "bonds_made": "1 Zn–O"}, "hydrogen": [{"nearest_O_Å": 1.133, "next_O_Å": 1.31, "between_those_O_Å": 2.43, "nearest_O's_metals": "Ga at 1.85 Å (4 O), Ga at 1.87 Å (5 O)", "Bader_charge_e": 0.62}], "atoms_within_3.5_Å_of_the_moving_H_xyz": "H 0.00 0.00 0.00; O -1.09 -0.03 0.31; O 1.13 -0.04 -0.66; Zn 0.20 1.12 -1.81; Ga -1.33 -1.84 0.72; Ga 1.41 -1.79 -1.03; Ga -1.90 1.42 1.13; O -0.07 -2.62 -0.40; O -0.53 2.63 1.22; O -1.12 2.44 -1.62; O -1.26 -1.43 2.61", "over_the_lowest_site_eV": {"r²SCAN": 1.11, "HSE06": 1.13, "DD-PBE0": 1.2, "HISS": 1.31, "HSE06, relaxed": 1.12}, "share_of_the_network's_resistance_in_r²SCAN": {"100 °C": "0%", "400 °C": "1%"}, "sets_the_barrier_in": ["r²SCAN", "HSE06", "DD-PBE0", "HISS", "HSE06, relaxed"]}], "long-range_barrier_eV": {"r²SCAN": 1.11, "HSE06": 1.14, "DD-PBE0": 1.2, "HISS": 1.31, "HSE06, relaxed": 1.12}, "its_range_across_methods": {"eV": 0.19, "percent_of_their_mean": 16}, "that_barrier_plus_the_lowest_site's_formation_energy_eV": {"r²SCAN": 0.42, "HSE06": 0.69, "DD-PBE0": 1.27, "HISS": 1.13, "HSE06, relaxed": 0.74}, "level_(+1/−1)_between_the_lowest_forms,_with_H⁻_alone_at_−1,_from_the_conduction_edge_eV": {"r²SCAN": 0.52, "HSE06": 0.3, "DD-PBE0": -0.26, "HISS": -0.06, "HSE06, relaxed": 0.27}, "that_level_with_the_lower_of_H⁻_and_a_hydroxyl_beside_two_trapped_electrons_eV": {"r²SCAN": 0.45, "HSE06": 0.21, "DD-PBE0": -0.29, "HISS": -0.06, "HSE06, relaxed": 0.19}, "methods_agree_on_that_one's_sign": false, "diffusivity": {"100 °C": {"log10_of_D_in_cm²/s": {"r²SCAN": -16.3, "HSE06": -16.3, "DD-PBE0": -16.3, "HISS": -17.3, "HSE06, relaxed": -16.3}, "range_in_decades": 1.0, "log10_of_D_at_the_edge": {"r²SCAN": -16.3, "HSE06": -16.3, "HSE06, relaxed": -16.3}, "proton's_over_deuteron's_in_r²SCAN": 1.0}, "200 °C": {"log10_of_D_in_cm²/s": {"r²SCAN": -13.4, "HSE06": -13.4, "DD-PBE0": -13.4, "HISS": -14.1, "HSE06, relaxed": -13.3}, "range_in_decades": 0.8, "log10_of_D_at_the_edge": {"r²SCAN": -13.4, "HSE06": -13.4, "DD-PBE0": -20.7, "HSE06, relaxed": -13.3}, "proton's_over_deuteron's_in_r²SCAN": 1.1}, "300 °C": {"log10_of_D_in_cm²/s": {"r²SCAN": -11.4, "HSE06": -11.5, "DD-PBE0": -11.5, "HISS": -12.1, "HSE06, relaxed": -11.5}, "range_in_decades": 0.7, "log10_of_D_at_the_edge": {"r²SCAN": -11.4, "HSE06": -11.5, "HSE06, relaxed": -11.5}, "proton's_over_deuteron's_in_r²SCAN": 1.1}, "400 °C": {"log10_of_D_in_cm²/s": {"r²SCAN": -10.1, "HSE06": -10.1, "DD-PBE0": -10.2, "HISS": -10.7, "HSE06, relaxed": -10.1}, "range_in_decades": 0.6, "log10_of_D_at_the_edge": {"r²SCAN": -10.1, "HSE06": -10.1, "DD-PBE0": -15.3, "HSE06, relaxed": -10.1}, "proton's_over_deuteron's_in_r²SCAN": 1.2}}, "Arrhenius_fit_of_D": {"activation_energy_eV": {"r²SCAN": 1.04, "HSE06": 1.02, "DD-PBE0": 1.01, "HISS": 1.1, "HSE06, relaxed": 1.02}, "log10_of_D0_in_cm²/s": {"r²SCAN": -2.3, "HSE06": -2.5, "DD-PBE0": -2.6, "HISS": -2.5, "HSE06, relaxed": -2.5}}, "notes": ["The defect was undone at 46 minima of charge +1, and the film gained under 0.05 eV at each, in r²SCAN.", "At 1 of these sites and saddles the modes failed, or didn't suit a minimum or a saddle, so the others' stand in.", "At 1 of the converged sites and tops the run in relaxed HSE06 failed or moved away, so the HSE06 single point stands in, plus the others' mean change on relaxing."], "run_times": ["rough r²SCAN relaxations of a search, in our DFT code, 2 runs (168 atoms): 43 to 268 s each on 8 vCPUs (AMD EPYC, Intel Xeon).", "rough r²SCAN searches for saddles, from guesses or nudged elastic bands, with their descents, in our DFT code, 133 runs (169 atoms): 19 to 143 s each on one H200.", "rough r²SCAN relaxations of a search, in our DFT code, 49 runs (168 atoms): 7 to 17 s each on one H200.", "rough r²SCAN nudged elastic bands with twice the images, and their saddles and descents, in our DFT code (169 atoms): 113 s on one H200.", "rough r²SCAN searches for saddles, from guesses or nudged elastic bands, with their descents, in our DFT code, 13 runs (169 atoms): 79 to 636 s each on 8 vCPUs (AMD EPYC, Intel Xeon).", "rough r²SCAN relaxations of a search, in our DFT code (168 atoms): 22 s on one H100.", "r²SCAN relaxation and single point, in our DFT code, 7 runs (169 atoms): 11 to 20 s each on one H200.", "single points in HSE06, DD-PBE0, HISS, with the search for lower states, in our DFT code, 16 runs (169 atoms): 35 to 65 s each on one H200.", "HSE06 relaxation and single point, in our DFT code, 7 runs (169 atoms): 18 to 20 s each on one H200.", "the whole cell's rough r²SCAN force constants, by finite differences, in our DFT code, 16 runs (169 atoms): 106 to 172 s each on one H200.", "r²SCAN saddle search and single point, in our DFT code, 9 runs (169 atoms): 12 to 22 s each on one H200.", "HSE06 saddle search and single point, in our DFT code, 9 runs (169 atoms): 22 to 38 s each on one H200.", "the molecule H₂ in each method, in our DFT code (2 atoms): 56 s on one H200.", "r²SCAN saddle search and single point, in our DFT code, 4 runs (169 atoms): 187 to 413 s each on 8 vCPUs (AMD EPYC, Intel Xeon).", "single points in HSE06, DD-PBE0, HISS, with the search for lower states, in our DFT code, 8 runs (168 to 169 atoms): 38 to 54 s each on one H100.", "HSE06 saddle search and single point, in our DFT code, 4 runs (169 atoms): 28 to 53 s each on one H100.", "the whole cell's rough r²SCAN force constants, by finite differences, in our DFT code, 5 runs (169 atoms): 120 to 134 s each on one H100.", "r²SCAN relaxation and single point, in our DFT code (169 atoms): 198 s on 8 vCPUs (AMD EPYC).", "HSE06 relaxation and single point, in our DFT code, 2 runs (169 atoms): 27 to 33 s each on one H100.", "r²SCAN relaxation and single point, in our DFT code, 3 runs (168 to 169 atoms): 16 to 19 s each on one H100."]}